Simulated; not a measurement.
{"material": "amorphous Hf₇₇Ti₂₃ oxide", "nominal_atomic_percent": {"Hf": 25.67, "O": 66.67, "Ti": 7.67}, "how_its_cells_were_made": "The learned potential PET-MAD-S 1.6 cooled 6 melts of about 102 atoms (starting temperature 4100 to 4400 K) at 91 to 97 K/ps, with its pressure corrected to DFT's, to 45% of their starting temperature, and then to 300 K in a few ps. VASP, in r²SCAN+rVV10 without spin, then relaxed each glass's atoms and volume at 0 K. Springs kept the hot anions from pairing. So fast a quench leaves more disorder than a real glass has, and the composition may really crystallise or unmix.", "cell": "Number 2 of 6. One cell's values scatter about the glass's.", "atoms_in_the_cell": {"Hf": 26, "O": 68, "Ti": 8}, "structure": {"method": "A learned potential's quench, last relaxed in r²SCAN+rVV10 by our DFT code.", "cubic_cell_side_angstrom": 10.717, "positions_angstrom": {"Hf": [[9.39, 6.64, 10.55], [2.01, 8.35, 0.5], [1.29, 2.95, 2.38], [3.8, 9.54, 5.59], [4.27, 10.56, 8.55], [1.04, 0.69, 10.63], [0.02, 5.39, 7.88], [6.29, 5.12, 0.71], [3.93, 0.25, 2.2], [6.48, 1.54, 10.37], [6.81, 8.66, 8.24], [7.85, 4.41, 6.78], [3.74, 3.53, 0.23], [3.79, 6.09, 8.72], [5.05, 3.28, 7.5], [2.92, 2.04, 5.04], [5.49, 6.71, 5.99], [1.1, 8.36, 8.2], [5.45, 4.07, 3.8], [1.0, 6.05, 2.21], [7.77, 1.73, 4.99], [6.97, 8.86, 0.82], [2.47, 5.63, 5.53], [9.32, 3.28, 9.99], [8.86, 5.1, 3.44], [4.46, 7.53, 2.84]], "O": [[4.74, 0.17, 4.19], [5.31, 9.44, 2.08], [4.78, 1.38, 0.83], [6.04, 7.09, 1.53], [0.67, 8.37, 2.46], [3.53, 3.91, 8.9], [9.52, 1.49, 6.32], [2.71, 9.45, 7.51], [5.32, 9.63, 7.12], [2.86, 7.81, 9.51], [2.5, 10.24, 1.03], [5.32, 7.18, 8.02], [10.34, 10.66, 1.45], [2.41, 0.7, 9.03], [10.61, 4.82, 9.82], [10.17, 7.2, 8.7], [7.62, 0.15, 0.74], [4.6, 3.02, 5.53], [6.33, 4.74, 7.95], [1.49, 6.73, 4.14], [4.78, 4.13, 1.92], [7.75, 9.3, 2.82], [5.57, 8.33, 4.6], [5.76, 9.8, 9.81], [9.0, 8.29, 1.02], [9.44, 3.76, 7.88], [4.13, 5.21, 6.75], [4.48, 5.98, 4.14], [3.61, 0.81, 6.63], [8.03, 1.84, 9.0], [0.77, 9.41, 9.96], [10.47, 1.54, 9.31], [8.93, 6.92, 4.16], [2.22, 2.18, 0.58], [0.67, 6.9, 0.37], [2.89, 1.73, 3.05], [6.91, 2.63, 6.59], [10.05, 9.23, 4.36], [0.73, 2.08, 4.23], [7.96, 2.64, 0.74], [6.44, 2.36, 3.72], [5.24, 1.56, 8.66], [8.08, 5.05, 10.38], [1.83, 10.27, 5.3], [0.36, 7.94, 6.19], [2.93, 7.04, 1.74], [2.66, 3.98, 4.35], [10.45, 2.43, 1.05], [8.9, 1.3, 3.33], [1.88, 6.27, 7.73], [8.93, 3.62, 4.99], [4.47, 5.61, 10.53], [7.52, 7.7, 9.89], [3.08, 8.95, 3.62], [7.12, 4.79, 2.59], [6.7, 5.21, 5.2], [7.42, 7.78, 6.47], [9.23, 5.99, 6.59], [5.77, 3.43, 10.35], [9.63, 5.85, 1.75], [2.11, 4.53, 1.45], [0.18, 10.23, 7.61], [0.76, 4.56, 6.12], [7.32, 10.54, 5.23], [1.49, 2.17, 6.6], [3.5, 7.54, 5.91], [8.29, 9.99, 8.1], [0.12, 4.42, 3.25]], "Ti": [[1.13, 8.66, 4.43], [8.93, 1.29, 1.61], [1.69, 0.45, 7.27], [10.69, 2.9, 5.6], [6.38, 9.84, 3.93], [9.2, 7.67, 5.74], [9.26, 0.75, 8.02], [9.72, 9.22, 2.47]]}}, "density": {"method": "The volume that VASP's r²SCAN+rVV10 gave after the learned potential's quench.", "known_error": "It was 4% from the measured density (root mean square) in 45 oxide glasses and dense films.", "g_per_cm3": 8.25}, "thermal_conductivity": {"method": "Calculated by the harmonic theory of Allen and Feldman, in r²SCAN+rVV10 without spin, by our plane-wave PAW DFT code. That relaxed the cell's atoms again at its volume, to 0.003 eV/Å, and found its force constants by perturbation theory, at 500 eV and Γ. They were interpolated to 4×4×4 wavevectors, with the long-ranged forces of the Born charges. A mode's diffusivity sums its couplings to the others by the heat flux, and we gave that sum's delta function a Gaussian's standard deviation of 1.1 meV, which is four spacings of the lower half of the modes. The modes have Bose–Einstein statistics, and the structure is frozen at every temperature. Anharmonicity, the long free paths of sound waves, any electrons' heat and a film's interfaces are left out.", "known_error": "It usually reads low, and it failed its check on films. For about 55 bulk oxide glasses at room temperature, it gave a median 0.8 of the measured value, and 0.65 to 1.1 for eight in ten. About a quarter of those were measured as diffusivities, which we multiplied by our own heat capacities. For 19 oxide and nitride films the median was 0.8 too, but that range was 0.5 to 1.6, and it predicted the changes between one laboratory's films no better than assuming none. In–Zn and In–Ga–Zn oxides read 0.45 to 0.75, and no oxide of Hf or Zr could be checked. Other temperatures are nearly unchecked, and the cold values can be much lower still, as Si₃N₄'s was at 100 K.", "cautions": ["Some of these results are doubtful; see the notes after them."], "at_300_k_w_per_m_k": 0.885, "along_x_y_and_z_at_300_k_w_per_m_k": [0.902, 0.895, 0.859], "by_temperature_w_per_m_k": {"100 K": 0.412, "150 K": 0.582, "200 K": 0.715, "250 K": 0.814, "300 K": 0.885, "400 K": 0.976, "500 K": 1.03, "600 K": 1.06}, "notes_on_the_results": {"cautions": ["In this cell, some interpolated modes away from Γ are imaginary, and are left out."]}}, "dielectric_response": {"method": "Perturbation theory in r²SCAN+rVV10 by our DFT code, on a shifted 2×2×2 mesh, with the ions' part from the harmonic modes at Γ. One soft mode can dominate that part in a cell.", "known_error": "These weren't themselves checked against measurements. In 356 oxide cells both constants were a median 2% above those of a method in VASP, whose static constant erred by about 25% against measured oxides. That one was 1.6 to 1.8 times too high for five of nine films with much La or Zr, and only 0.4 to 0.6 of the four highest measured constants, those of Nb₂O₅, SrTa₂O₆, LaLuO₃ and a bismuth borate.", "electronic_dielectric_constant": 4.62, "static_dielectric_constant": 21.2, "mean_born_charges_e": {"Hf": 5.11, "O": -2.51, "Ti": 4.74}}, "run_times": ["r²SCAN+rVV10 relaxation, perturbation theory with a field and Allen–Feldman sums in our DFT code (102 atoms): 849 s on 16 vCPUs (AMD EPYC)."]}